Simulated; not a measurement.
{"formula": "CeCoIn5", "space_group": "P4/mmm", "property": "the elastic constants, and the bulk, shear and Young's moduli, in a hybrid", "method": {"name": "small strains in a hybrid, starting from the crystal as relaxed in B3LYP", "program": "dft", "run_in": "B3LYP", "as_run": ["There are no elastic constants in B3LYP. It has moments and next to no gap there, and r²SCAN doesn't end in one state on the two k-meshes, so it can't correct for the coarse one."], "in_general": "The crystal is strained slightly along each independent direction, in the hybrid that relaxed it and its own magnetic order. Each cell's atoms are relaxed on a coarse k-mesh, and r²SCAN's change of stress on a fine one corrects for that, except in a magnetic or correlated insulator, or where a strain nearly closes r²SCAN's gap. The moduli are Hill's means at 0 K. The DFT code relaxes the crystal and each strained cell's atoms, and gives the stresses. Our own scripts combine them and fit the constants."}, "values": {"bulk_modulus_in_GPa": null, "shear_modulus_in_GPa": null, "Young's_modulus_in_GPa": null}, "structure": {"cell": {"a": 4.795, "c": 7.677}, "sites": [["Ce", "1a", 0, 0, 0], ["Co", "1b", 0, 0, 0.5], ["In", "1c", 0.5, 0.5, 0], ["In", "4i", 0, 0.5, 0.3054]], "relaxed_in": "B3LYP", "starting_structure": "a measured one from the Crystallography Open Database"}, "notes_on_the_results": {"notes": ["There are no elastic constants in B3LYP. It has moments and next to no gap there, and r²SCAN doesn't end in one state on the two k-meshes, so it can't correct for the coarse one."]}}